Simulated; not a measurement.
{"material": "amorphous La₃₆Ge₉Te₅₅ oxide", "family": "optical oxide films and glasses", "design": {"base": "Te", "second": "La", "second_percent": 36, "third": "Ge", "third_percent": 9, "fourth": null, "fourth_percent": 0}, "nominal_atomic_percent": {"Ge": 3.19, "La": 12.77, "O": 64.54, "Te": 19.5}, "method": "The learned potential PET-MAD-S 1.6 cooled 6 melts of about 100 atoms (starting temperature 3300 to 3900 K) at 72 to 86 K/ps, with its pressure corrected to DFT's, to 45% of their starting temperature, and then to 300 K in a few ps. r²SCAN+rVV10 then relaxed each glass's atoms and volume at 0 K. Springs kept the hot anions from pairing. So fast a quench leaves more disorder than a real glass has, and the composition may really crystallise or unmix. VASP then calculated the cells in r²SCAN+rVV10 at one k-point, without spin. A cell counts as relaxed if no force is over 0.15 eV/Å. A learned potential proposes how the ions follow a strain or a field, and directions in which it slides are pinned. That can leave one cell's modulus a fifth too high. The moduli are Voigt's averages, an upper bound. Neighbours are counted within 1.32 times the cation's usual distance to its three nearest anions, and their means are over the cations. The mean bond length averages each kind of bond's median. The formation energy is from the elements' crystals and molecules, whose runs had their own cutoff and k-meshes, with no correction. The electrons' responses are plain r²SCAN's. The spectrum is of independent electrons on a finer mesh, with the empty bands raised by HSE06's shift. Tauc's line is fitted where α is 30,000 to 200,000 per cm, and no gap is given where it ends well below the cells' lowest transitions. The index is at 633 nm, from ε∞ in a finite field, with that spectrum's dispersion.", "check_against_measurements": {"summary": "Against measurements on dense films and bulk glasses of oxides and oxynitrides, this method's mean error, and its root-mean-square error in a change, were: density 1% low and 5% (45 cases); Young's modulus 18% low and 21% (29 cases); index 1% high and 3% (34 cases); dielectric constant κ 3% low and 37% (76 cases); Tauc gap 13% low and 23% (31 cases, and 1 with no value). Over amorphous materials of all sorts, they were 1% high and 2% for 50 bond lengths, and 1% high and 13% for 53 coordination numbers. No formation energy or thermal conductivity was compared.", "properties": {"density": {"bar": "met", "least_change_taken_as_resolved": "12%"}, "Young's modulus": {"bar": "missed, with an error in a change of 21% (23% among films), against a bar of 11% and 64% for predicting no change", "least_change_taken_as_resolved": "26%"}, "refractive index": {"bar": "missed, with an error in a change of 4.1% among films, against a bar of 3.5% and 19% for predicting no change", "least_change_taken_as_resolved": "7%"}, "dielectric constant κ": {"bar": "missed, with an error in a change of 37% (45% among films), against a bar of 15% and 90% for predicting no change", "least_change_taken_as_resolved": "57%"}, "Tauc gap": {"bar": "missed, with an error in a change of 23%, against a bar of 9% and 39% for predicting no change", "least_change_taken_as_resolved": "26%"}, "mean bond length": {"bar": "missed, with an error in a change of 2.7% among films, against a bar of 2% and 22% for predicting no change", "least_change_taken_as_resolved": "4%"}, "mean coordination number": {"bar": "missed, with an error in a change of 13% (15% among films), against a bar of 10% and 69% for predicting no change", "least_change_taken_as_resolved": "17%"}}}, "known_limit": "In the comparison with measurements, five of nine films with much La or Zr had a calculated κ of 1.6 to 1.8 times the measured one, though two of LaLuO₃ had a third too little. So a rise in κ that comes from adding either may not be real.", "density_g_per_cm3": {"mean": 5.531, "standard_error": 0.052, "cells": 6}, "youngs_modulus_gpa": {"mean": 47.071, "standard_error": 2.631, "cells": 6}, "refractive_index": {"mean": 2.029, "standard_error": 0.015, "cells": 4}, "static_dielectric_constant": {"mean": 17.268, "standard_error": 0.503, "cells": 4}, "tauc_gap_ev": {"mean": 3.833, "standard_error": 0.055, "cells": 4}, "mean_coordination": {"mean": 5.123, "standard_error": 0.102, "cells": 6}, "mean_bond_length_angstrom": {"mean": 2.241, "standard_error": 0.006, "cells": 6}, "formation_energy_ev_per_atom": {"mean": -2.1, "standard_error": 0.018, "cells": 6}, "reuss_lower_bound_on_youngs_modulus_gpa": 39.443, "neighbours": {"Ge": {"O": {"number": 4.053, "median_distance_angstrom": 1.769}}, "La": {"O": {"number": 7.868, "median_distance_angstrom": 2.536}}, "O": {"Ge": {"number": 0.199, "median_distance_angstrom": 1.769}, "La": {"number": 1.549, "median_distance_angstrom": 2.536}, "Te": {"number": 1.065, "median_distance_angstrom": 1.901}}, "Te": {"O": {"number": 3.513, "median_distance_angstrom": 1.901}}}, "spectrum": {"note": "Near and below the gap it includes the defect states that so fast a quench leaves.", "photon_energy_ev": [2.8, 3.3, 3.8, 4.3, 4.8, 5.3, 5.8, 6.3, 6.8], "epsilon_2": [0.0, 0.0, 0.009, 0.297, 0.901, 1.992, 3.203, 4.037, 4.395]}, "notes_on_the_results": {"remarks": ["HSE06's highest filled and lowest empty levels at Γ, which may be a defect's, lie 4.22, 3.68, 3.70, 3.90 eV apart in the cells. It puts the six levels on each side of the gap 0.90 eV further apart, on average, than r²SCAN does.", "Tauc's line is fitted to the cells' mean r²SCAN spectrum of independent electrons, raised by that much, where α is 30,000 to 200,000 cm⁻¹. α first reaches 10,000 cm⁻¹ at 4.15 eV and 100,000 cm⁻¹ at 4.90 eV.", "The cells' own indices are 1.990, 2.063, 2.039, 2.025, and those cells' mean density is 5.551 g/cm³."]}, "run_times": ["melt and quench on the learned potential PET-MAD-S 1.6 (with VASP's single points, to correct its pressure), 6 runs (96 to 104 atoms): 5,228 to 7,738 s each on 4 vCPUs (AMD EPYC, Intel Xeon).", "r²SCAN+rVV10 relaxation in VASP, 6 runs (96 to 104 atoms): 769 to 8,176 s each on 16 vCPUs (AMD EPYC, Intel Xeon).", "r²SCAN response to a field in VASP, 4 runs (96 to 104 atoms): 1,338 to 3,126 s each on 16 vCPUs (AMD EPYC, Intel Xeon).", "r²SCAN+rVV10 force constants in VASP, 4 runs (96 to 104 atoms): 1,752 to 3,993 s each on 16 vCPUs (AMD EPYC, Intel Xeon).", "r²SCAN+rVV10 elastic constants in VASP, 6 runs (96 to 104 atoms): 3,212 to 6,155 s each on 16 vCPUs (AMD EPYC, Intel Xeon).", "HSE06 levels in VASP, 4 runs (96 to 104 atoms): 310 to 587 s each on 16 vCPUs (AMD EPYC, Intel Xeon).", "r²SCAN optical spectrum in VASP, 4 runs (96 to 104 atoms): 935 to 1,657 s each on 16 vCPUs (AMD EPYC, Intel Xeon)."]}